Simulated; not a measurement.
{"film": "Mo", "face": "Mo(111)", "precursor": "MoCp(CO)2(NO)", "co_reactants": ["O3", "H2"], "abbreviations": {"CpH": "cyclopentadiene, C5H6", "Cp": "cyclopentadienyl, C5H5"}, "about": "A calculated cycle of thermal atomic layer deposition (ALD), in growth on one face of the film itself, so it says nothing of nucleation on another material. Its values are calculated, and use a measurement only where they say so. The precursor and the process may never have been tried, and volatility wasn't calculated. * marks an adsorbed species, (g) a gas and (s) a solid. Formulas show which atoms are joined, and no multiple bonds.", "caveat": "In rev-vdW-DF2's tests of this slab with Cl, CO and an adatom, a finer k-mesh than the energies' moved an energy of adsorption by up to 0.03 eV (1.5%), a wider cell (where the site was the same) by 0.010 eV (0.6%), and more held layers by 0.06 eV (3.7%), where the percentages are of those energies' mean size.", "series": ["Thermal ALD on Mo(111) with O3 and then H2, in which the metal's precursor changes", "Thermal ALD on Mo(111) from MoCp(CO)2(NO), in which the co-reactant changes", "Thermal ALD from MoCp(CO)2(NO) and O3 and then H2, in which the film or its face changes"], "conditions": "MoCp(CO)2(NO) at 10 Pa for 2 s, then O3 at 100 Pa for 10 s, then H2 at 100 Pa for 10 s, each followed by 5 s in vacuum.", "method": {"slab": "The slab was cut from the crystal at rev-vdW-DF2's lattice (a = 3.149 Å), and is 9.7 Å thick, with its lowest 50% of atoms held. In rev-vdW-DF2 its surface energy is 8% above that of the lowest face that was tried, (110).", "dft": "Plane-wave PAW DFT in our DFT code. Each adsorbed fragment and each step was calculated alone on a slab about 11 to 14 Å wide. Learned potentials proposed poses and paths, and rev-vdW-DF2 gave the structures and the adsorbates' harmonic vibrations. r²SCAN+rVV10, optB88-vdW and RPBE are single points on those. optB88-vdW is close kin to rev-vdW-DF2, so their agreement shows little. RPBE has no dispersion, and can leave a molecule unbound on those structures, which acts as a false barrier to its landing, so its kinetics means little for bulky precursors.", "network": "The steps were listed by rule: the loss of each ligand, the scissions of small fragments, chosen transfers of H and of ligands, and the ways to volatile products. A step outside that list may be faster. A metal complex or silane that any of our cycles doses is taken only in the pose in which it lands, even where a step makes it on the face. Some have a form that is lower by 0.2 to about 2 eV, so such a step can be far too slow. A larger ligand breaks down only by the one or two routes that a rough search with the learned potential PET-MAD found easiest, and takes H in one order. That choice matters: for one Ru precursor, adding other cycles' carbon fragments cut the growth 7 to 600 times, and the precursor's own deposition thousands of times.", "rates": "Harmonic transition-state theory, on the adsorbates' own modes less a saddle's lowest, with those under 50 cm⁻¹ raised to that, and ideal gases with their full entropy. There's no tunnelling, and equivalent paths count once. Diffusion and a molecule's landing in its adsorbed state are assumed to have no barrier. An atom joins or leaves a solid, with no barrier, as a bare adatom. On a flat face a lone one usually lies well above the solid, so the last ligand may leave more easily at a real step or island. A metal atom can also do so with one of the face's O, as at a kink, and in a further run with one halogen. Either can give etching, which may or may not be real. Where DFT's layers of a compound film's own elements, or of Al or Zn, gather into islands, atoms also pass straight between those and the solids, which can speed etching as well as growth, though a step's values are a lone adatom's. Other atoms first have to leave theirs.", "simulation": "Our own mean-field rate equations, with 15 sites a nm² and nothing fitted to measurements, ran from the clean face for up to 100 cycles. Residues can go on building up for thousands, so even a growth that isn't marked as still changing may later fall, or stop. By-products never return, one with a metal, Si or B but no C or H leaves no faster than its vapour pressure in that functional allows (where it isn't also a reactant, and the calculated solids and 100 Pa of O2 can make it up; RPBE's is often many powers of ten above the others', and can give false etching), and the face keeps its structure. In a cycle, residues stay on top and block the face, and a solid that their chemical potentials favour is only noted. The precursor was also run by itself, on the steps that all its cycles on this face share, and once more with its metal's carbides, nitrides, oxides and phosphides free to grow and one atomic layer of the film within reach. Any carbon of its own can also become graphite, with no barrier, in a third such run, and in no other. In those three its own O, and its N except on a nitride, are crowded as its other fragments are. No other solid has a surface of its own, so the model can miss the growth of an oxide that ends a real window. The cycles ended sooner only where they repeated exactly, or were very slow to integrate. Any others are marked as still changing if their deposit varied by over 5% plus 0.005 atoms a nm² in the last 30, unless they swing. A swing's mean can depend on the time steps. Bare foreign adatoms that are under 1e-20 a site name no solid, unless the face also holds islands of them, or bare carbon chains.", "crowding": "A fragment's binding weakens as in DFT's layers of it, or of one with the same two or more atoms other than H, and steeply beyond the densest, which a small cell can make too sharp for a large ligand. Any other, and NH3, is raised by the layer's spreading pressure times its van der Waals footprint, and if it's volatile by at most its binding. Any attraction in DFT's layers is left out, unless single atoms gather into islands. A gas with a calculated vapour pressure counts as volatile above 1e-4 Pa, a sharp switch that can itself start or stop the growth. Only this cycle's own layers lend their curves, so another cycle on this face may crowd the same fragment differently. A molecule that may lie on top of the layer takes almost no room, so one that evaporates slowly can pile up past a layer. A metal complex's saddle is raised as its reactants are, and any other by the mean of its two sides. There are no hydrogen bonds between unlike species, so NH3 and H2O are hindered too much. In 5678 of our rev-vdW-DF2 calculations of a fragment or a saddle in a layer of another, made after this rule was chosen, the mean rise was 0.52 eV, and 0.80 eV by this rule, whose mean error was 0.50 eV (77% of the rises' mean size). 40% of those layers were of O, CO, Cl or F, and 75% on pure metals. A full layer can jam, since a step's products need their whole size in it, which can give a false lack of growth. Growth can be very sensitive to those sizes: making one residue 7% smaller cut one cycle's a hundredfold, and giving fragments that differ only in H their own sizes, in place of one, moved some onsets by over 200 K, in several functionals alike. The model also assumes that H crowds only H, that bare metal atoms crowd only each other, that a co-reactant's own O, N, halogen, Si, B, Al or Zn species crowd only each other (but for O beside a halide or oxide precursor), and that all the rest crowd each other. In DFT's layers those groups do crowd each other. The assumption stands in for a real layer's defects and for reactions on top of it, so the groups' amounts can add up to more than a real face holds. One further run has a single group. Where a layer was calculated in two cells, and its lone fragment binds more strongly in the wider one than in the narrower, that gain is left out, as is any smaller repulsion. Here an adsorbed metal atom with two or more O and nothing else is crowded as those O are, since by its footprint it would take the place of a layer of O. DFT's few cells of such oxides among O crowd them less than that, so their escape may be underestimated."}, "checks_against_measurements": ["This model missed our pass mark against published processes (70% of each outcome right, and temperatures within 50 K, better than guessing their median and 75% in order). So did an earlier version, whose cases guided its changes. It ran at its own doses, on flat faces, and is fitted to no case, but wasn't built blind to any. Growth counted, self-limited or not, at any temperature that the paper tried, unless one foreign solid stayed favoured. The figures are rev-vdW-DF2's. Its new cases are too few for a pass. Of 6 processes that grew the metal, it grew it in 3, but all of those are just old cases with one more dose. In 6 that grew an oxide or a nitride, it grew no metal, but nothing else either. For 7 precursors, its temperatures of decomposition were a mean 219 K from the published ones (42% of the absolute temperature; +162 K with its sign), or 120 K (23%; +40 K) if their carbon can become graphite, against 85 K for guessing their median. Many of the published ones are only upper bounds, and one is disputed. On the old cases, which are no test of the changes, it grew the metal in 19 of the 24 that did (RPBE in 4, and rev-vdW-DF2 in 2 if every adsorbate crowds every other), and wrongly in 3 of the 11 that didn't. It was off by 78 K (16%; +58 K) in 18 lowest reported temperatures of growth, against 47 K for guessing, and by 267 K (50%; +255 K) in 8 of decomposition, or 126 K (24%; +37 K) with graphite, against 86 K. Temperatures outside 50 to 650 °C count as those ends, and without graphite 9 of the 15 precursors didn't decompose below 650 °C. Most of the processes that grew the metal burn the ligands of Ru, Rh or Ir, and none confirms the model's growth from a chloride, or of a silicide or an aluminide.", "The model also missed our pass mark on published processes for Co, Cu, Ni, Pt, W and four nitrides, with no silicide or aluminide among them. They were listed beforehand, but the model was then changed after runs on closely related cycles, and a few weren't calculated. In rev-vdW-DF2 it grew the metal in 13 of 15 that did (7 if every adsorbate crowds every other, and 4 in RPBE), though two of those were only a Cu precursor's own decomposition. The count stayed at 13 until more of nitrogen's steps were added, which made it 14, but that came after these results had been seen, so the gain is no test. It grew the metal in just 2 of 12 more that had been set aside as poorer tests. It grew a conducting nitride in 2 of 10 that did, and only from 450 °C. Of 28 that gave an oxide, another nitride or nothing, it wrongly grew the conductor in 11 (4 with that crowding), and nothing in 14. With O₂ or O₃ as the only co-reactant, all 12 processes of Co, Cu, Ni and W really gave oxides, but it gave the metal in 7. It was off by a mean 122 K (23% of the absolute temperature; +89 K with its sign) in 11 lowest reported temperatures of growth, most of all on the nitrides, against 79 K for guessing their median. In 11 temperatures of decomposition, many only bounds and none on Cu or Ni, it was off by 264 K (51%; +264 K), or 135 K (26%; +84 K) with graphite, against 66 K. Those figures count as 650 °C the 2 that didn't grow below that, and the 7 that didn't decompose (1 with graphite).", "Against the tabulated enthalpies of 26 whole reactions of 12 precursors (halides, carbonyls and RuO₄), for each molecule of precursor, the mean absolute error was 1.57 eV (47% of the mean size) in rev-vdW-DF2, 1.59 (47%) in r²SCAN+rVV10, 1.94 (57%) in optB88-vdW and 1.76 (52%) in RPBE. Every one was too far uphill in every method, so the methods' spread doesn't show this error. VASP repeated three of them in all but RPBE, and was a further 0.05 to 0.36 eV uphill (2% to 13% of the error). In rev-vdW-DF2, 93 differences between them of over 0.3 eV (5.1 on average) were 15% off, and 95% had the right sign. So rev-vdW-DF2 missed our pass mark (0.5 eV and 15%). For 3 that burn two precursors' ligands, the mean absolute error was 5.53 eV (8.9% of the mean size) in rev-vdW-DF2, 4.46 (7.1%) in r²SCAN+rVV10, 5.67 (9.1%) in optB88-vdW and 4.88 (7.8%) in RPBE. So rev-vdW-DF2 missed our pass mark (the same).", "Against 15 barriers of small molecules on Ru, Rh, Ir and NiAl, derived from measurements (three are those of functionals that match molecular beams, one of them RPBE), the mean absolute error was 0.41 eV (46% of the mean size) in rev-vdW-DF2, 0.50 (55%) in r²SCAN+rVV10, 0.35 (39%) in optB88-vdW and 0.16 (18%) in RPBE. On average rev-vdW-DF2 put the 7 from the gas 0.56 eV (77%) too low, the 5 splittings on the surface 0.29 eV (31%) too low and the 3 recombinations 0.28 eV (22%) too high. In rev-vdW-DF2, 29 differences between them of over 0.2 eV (0.87 on average) were 58% off, and 86% had the right sign. So rev-vdW-DF2 missed our pass mark (0.2 eV and 25%, with differences under 50% off and 85% right in sign). RPBE met it. Trends between faces are barely tested. No measured case had a halogen, a precursor or a large ligand, or was on Mo or a silicide.", "Against 9 binding energies of H, O and small molecules on Ru, Rh and Ir, derived from measurements, the mean absolute error was 0.33 eV (29% of the mean size) in rev-vdW-DF2, 0.49 (43%) in r²SCAN+rVV10, 0.33 (29%) in optB88-vdW and 0.29 (25%) in RPBE. In rev-vdW-DF2, all of them were too strong. RPBE's error is mostly that of NH₃ and two alkanes, which it binds too weakly or not at all. In rev-vdW-DF2, 7 differences between them of over 0.2 eV (0.61 on average) were 25% off, and 100% had the right sign. So rev-vdW-DF2 missed our pass mark (0.2 eV and 25%, with differences under 50% off and 85% right in sign). Trends between faces are barely tested. No measured case had a halogen, a precursor or a large ligand, or was on Mo or a compound."], "this_network": {"fragments": 92, "steps": {"with a saddle": 153, "with no saddle on their lowest proposed path": 1, "with an estimated top": 7, "dropped, since a fragment of theirs falls apart by itself": 2}, "layers": 18}, "how_steps_are_given": "Each functional's list is the reaction energy and the barrier (electronic, in eV), and log10 of the rate constant per second at 200, 300 and 400 °C. All are for the bare face, and count from reactants that lie apart, so crowding changes them. A rate is the constant times each reactant's coverage, and a landing's is for one site at its dose's pressure. The bonds and the prefactor are rev-vdW-DF2's, and the prefactor goes with the electronic barrier at 300 °C. The lists of fastest steps rank only scissions, chosen transfers and desorption, and not additions or most other reverse steps, which may be faster.", "cycle": {"simulation": "rev-vdW-DF2's at 375 °C", "outcome": "self-limited growth", "its last cycle's balance for each Mo atom, to two figures, without traces but with side reactions, which an endless supply of gas can make huge": "MoCp(CO)2(NO)(g) + 4.8e+06 O3(g) + 1.5 H2(g) → Mo(s) + 4 CO2(g) + 0.21 HCN(g) + 2.8 CO(g) + 0.4 N2(g) + 7.1e+06 O2(g) + 3.9 H2O(g)", "doubt": "For its gases to leave at 375 °C, the model's crowding has to weaken their binding: O2's by at least 5.2 eV. On a real face they may stay, or react in another way.", "route": "One closed route along that cycle's net flows, for one unit of Mo. Others run beside it, so its net reaction needn't be the balance. On balance this route takes up no H2.", "net": {"reaction": "MoCp(CO)2(NO)(g) + 7/2 O3(g) → Mo(s) + 4 CO2(g) + 3 CO(g) + 1/2 N2(g) + 5/2 H2O(g)", "electronic energy, and free energy at 200, 300 and 400 °C with each gas at 1 bar, in eV": {"rev-vdW-DF2": [-24.8, -28.58, -29.35, -30.12], "r²SCAN+rVV10": [-26.33, -30.1, -30.88, -31.65], "optB88-vdW": [-25.08, -28.85, -29.63, -30.4], "RPBE": [-25.43, -29.2, -29.98, -30.75]}, "agreement": "The functionals agree on the sign at 300 °C, where they differ by up to 1.53 eV, or 5% of its mean size.", "by_other_methods": {"about": "Enthalpy at 298 K, partly from measurement. The gases and the solid's free atoms are in each method, in Gaussians, with rev-vdW-DF2's vibrations. The atoms condense by their elements' measured enthalpies of sublimation (CRC Handbook, 2000), and a compound forms from its elements in rev-vdW-DF2. It has no spin–orbit coupling, whose lowering of a heavy atom would put deposition further downhill. No rate or simulation uses it. Against the tabulated enthalpies of 12 reductions of gaseous halides and oxides by H₂, the mean absolute error was 0.46 eV (20% of the mean size) in ωB97M-V, 0.55 (23%) in ωB97M(2) and 0.35 (15%) in CCSD(T). So ωB97M-V missed our pass mark (0.5 eV and 15%). On the 26 reactions by which the slabs' methods were checked, the mean absolute error was 0.72 eV (21% of the mean size) in ωB97M-V, 0.85 (25%) in ωB97M(2) and 0.32 (9.4%) in CCSD(T). On the 3 that burn ligands, the mean absolute error was 1.68 eV (2.7% of the mean size) in ωB97M-V, 1.68 (2.7%) in ωB97M(2) and 0.32 (2.1%) in CCSD(T) (on the 1 that gave a value). No scored case had Rh or Ir.", "enthalpy_at_25_°C_eV": {"CCSD(T)": -29.22, "ωB97M-V": -30.59, "ωB97M(2)": -29.48}}}, "doses": [{"dose": "MoCp(CO)2(NO)", "sum": "MoCp(CO)2(NO)(g) → Mo(s) + 3 CO(g) + 5/2 H2(g) + 1/2 N2(g) + 2 C2*", "steps": [{"step": "MoCp(CO)2(NO)(g) → MoCp(CO)2(NO)*", "rev-vdW-DF2": [-5.49, 0.0, 3.7, 3.7, 3.6], "r²SCAN+rVV10": [-6.23, 0.0, 3.7, 3.7, 3.6], "optB88-vdW": [-5.32, 0.0, 3.7, 3.7, 3.6], "RPBE": [-2.65, 0.0, 3.7, 3.7, 3.6]}, {"step": "MoCp(CO)2(NO)* → MoCp(CO)(NO)* + CO*", "rev-vdW-DF2": [-0.3, 0.13, 11.9, 12.2, 12.3], "r²SCAN+rVV10": [-0.21, 0.14, 11.8, 12.0, 12.2], "optB88-vdW": [-0.26, 0.12, 12.0, 12.3, 12.4], "RPBE": [-0.59, 0.08, 12.5, 12.6, 12.7], "bonds_at_the_saddle": "Mo–C 2.63 Å", "log10_prefactor": 13.3}, {"step": "MoCp(CO)(NO)* → MoCp(NO)* + CO*", "note": "In DFT further bonds parted beyond its top.", "rev-vdW-DF2": [0.17, 0.17, 12.2, 12.2, 12.3], "r²SCAN+rVV10": [0.11, 0.11, 12.9, 12.8, 12.7], "optB88-vdW": [0.23, 0.26, 10.8, 11.1, 11.3], "RPBE": [0.29, 0.55, 7.7, 8.5, 9.1], "bonds_at_the_saddle": "Mo–C 2.60 Å", "log10_prefactor": 13.7}, {"step": "MoCp(NO)* → Mo(Cp)* + NO*", "note": "Its top isn't a converged saddle, but is held where a learned potential's was.", "rev-vdW-DF2": [-0.72, 0.23, 10.3, 10.6, 10.8], "r²SCAN+rVV10": [-0.69, 0.35, 9.0, 9.6, 9.9], "optB88-vdW": [-0.7, 0.33, 9.3, 9.8, 10.1], "RPBE": [-0.93, 0.37, 8.9, 9.4, 9.8], "log10_prefactor": 12.6}, {"step": "Mo(Cp)* → Mo(cyclo[CCHCHCHCH])* + H*", "rev-vdW-DF2": [0.25, 1.21, 1.3, 3.3, 4.7], "r²SCAN+rVV10": [0.19, 1.29, 0.4, 2.6, 4.1], "optB88-vdW": [0.32, 1.26, 0.8, 2.8, 4.3], "RPBE": [0.67, 1.32, 0.1, 2.3, 3.9], "bonds_at_the_saddle": "C–H 1.67 Å", "log10_prefactor": 14.0}, {"step": "Mo(cyclo[CCHCHCHCH])* → Mo* + cyclo[CCHCHCHCH]*", "rev-vdW-DF2": [0.21, 0.76, 4.9, 6.3, 7.2], "r²SCAN+rVV10": [0.27, 0.83, 4.1, 5.6, 6.7], "optB88-vdW": [0.18, 0.75, 5.0, 6.3, 7.3], "RPBE": [0.13, 0.78, 4.6, 6.0, 7.0], "bonds_at_the_saddle": "Mo–C 2.76 Å", "log10_prefactor": 12.9}, {"step": "cyclo[CCHCHCHCH]* → cyclo[CCCHCHCH]* + H*", "rev-vdW-DF2": [-0.74, 0.36, 10.8, 11.1, 11.4], "r²SCAN+rVV10": [-0.84, 0.35, 10.9, 11.2, 11.5], "optB88-vdW": [-0.61, 0.53, 8.9, 9.6, 10.1], "RPBE": [-0.52, 0.62, 8.0, 8.9, 9.5], "bonds_at_the_saddle": "C–H 1.45 Å", "log10_prefactor": 14.3}, {"step": "cyclo[CCCHCHCH]* → CHCHCHCC*", "rev-vdW-DF2": [-0.28, 0.9, 4.4, 6.0, 7.1], "r²SCAN+rVV10": [-0.32, 0.9, 4.4, 6.0, 7.1], "optB88-vdW": [-0.26, 0.94, 3.9, 5.6, 6.8], "RPBE": [-0.19, 0.99, 3.4, 5.2, 6.4], "bonds_at_the_saddle": "C–C 1.89 Å", "log10_prefactor": 13.9}, {"step": "CHCHCHCC* → CCHCHCC* + H*", "rev-vdW-DF2": [-0.03, 0.69, 7.7, 8.7, 9.4], "r²SCAN+rVV10": [-0.03, 0.73, 7.2, 8.3, 9.1], "optB88-vdW": [0.03, 0.77, 6.8, 8.0, 8.8], "RPBE": [0.04, 0.73, 7.3, 8.3, 9.1], "bonds_at_the_saddle": "C–H 1.63 Å", "log10_prefactor": 14.8}, {"step": "CCHCHCC* → CHCC* + CHC*", "rev-vdW-DF2": [-0.33, 1.19, 2.0, 4.1, 5.5], "r²SCAN+rVV10": [-0.54, 1.13, 2.6, 4.6, 6.0], "optB88-vdW": [-0.25, 1.29, 0.9, 3.1, 4.7], "RPBE": [-0.26, 1.32, 0.6, 2.9, 4.5], "bonds_at_the_saddle": "C–C 1.85 Å", "log10_prefactor": 14.5}, {"step": "CHC* → C2* + H*", "rev-vdW-DF2": [-0.3, 0.45, 9.4, 10.1, 10.6], "r²SCAN+rVV10": [-0.37, 0.44, 9.4, 10.1, 10.6], "optB88-vdW": [-0.32, 0.48, 9.1, 9.8, 10.3], "RPBE": [-0.32, 0.45, 9.3, 10.0, 10.5], "bonds_at_the_saddle": "C–H 1.50 Å", "log10_prefactor": 14.0}, {"step": "NO* → N* + O*", "rev-vdW-DF2": [-2.73, 0.11, 12.0, 12.2, 12.3], "r²SCAN+rVV10": [-2.89, 0.16, 11.5, 11.7, 11.9], "optB88-vdW": [-2.76, 0.09, 12.2, 12.4, 12.5], "RPBE": [-2.48, 0.09, 12.1, 12.3, 12.4], "bonds_at_the_saddle": "N–O 1.64 Å", "log10_prefactor": 13.1}, {"step": "CHCC* + O* → CCCHO*", "rev-vdW-DF2": [0.88, 1.36, -2.0, 0.5, 2.3], "r²SCAN+rVV10": [0.93, 1.48, -3.3, -0.6, 1.3], "optB88-vdW": [0.91, 1.34, -1.9, 0.6, 2.4], "RPBE": [0.79, 1.26, -1.0, 1.4, 3.0], "bonds_at_the_saddle": "C–O 1.96 Å", "log10_prefactor": 12.4}, {"step": "CCCHO* → HCO* + C2*", "rev-vdW-DF2": [0.1, 0.36, 9.6, 10.2, 10.6], "r²SCAN+rVV10": [0.09, 0.35, 9.6, 10.3, 10.7], "optB88-vdW": [0.09, 0.36, 9.6, 10.2, 10.6], "RPBE": [-0.03, 0.34, 9.8, 10.4, 10.8], "bonds_at_the_saddle": "C–C 2.02 Å", "log10_prefactor": 13.4}, {"step": "HCO* → CO* + H*", "rev-vdW-DF2": [-0.59, 0.1, 12.9, 12.9, 13.0], "r²SCAN+rVV10": [-0.62, 0.1, 12.9, 12.9, 13.0], "optB88-vdW": [-0.56, 0.15, 12.4, 12.5, 12.6], "RPBE": [-0.56, 0.12, 12.7, 12.8, 12.8], "bonds_at_the_saddle": "C–H 1.41 Å", "log10_prefactor": 13.8}, {"step": "CO* → CO(g)", "times": "3", "rev-vdW-DF2": [2.03, 2.03, -5.0, -1.3, 1.3], "r²SCAN+rVV10": [2.18, 2.18, -6.6, -2.6, 0.1], "optB88-vdW": [1.92, 1.92, -3.8, -0.3, 2.1], "RPBE": [1.42, 1.42, 1.5, 4.0, 5.8], "log10_prefactor": 16.6}, {"step": "2 H* → H2*", "times": "5/2", "rev-vdW-DF2": [0.9, 1.0, 2.9, 4.7, 6.0], "r²SCAN+rVV10": [1.05, 1.12, 1.6, 3.7, 5.1], "optB88-vdW": [0.91, 1.03, 2.6, 4.5, 5.8], "RPBE": [0.9, 1.0, 2.9, 4.7, 6.0], "bonds_at_the_saddle": "H–H 1.21 Å", "log10_prefactor": 13.5}, {"step": "H2* → H2(g)", "times": "5/2", "rev-vdW-DF2": [0.22, 0.22, 12.4, 12.7, 12.9], "r²SCAN+rVV10": [0.3, 0.3, 11.6, 12.0, 12.3], "optB88-vdW": [0.19, 0.19, 12.8, 13.0, 13.1], "RPBE": [0.03, 0.03, 13.0, 13.1, 13.1], "log10_prefactor": 14.7}, {"step": "2 N* → N2*", "times": "1/2", "rev-vdW-DF2": [1.75, 1.91, -6.9, -3.4, -0.9], "r²SCAN+rVV10": [1.78, 1.98, -7.8, -4.1, -1.5], "optB88-vdW": [1.78, 1.94, -7.2, -3.7, -1.1], "RPBE": [1.71, 1.89, -6.8, -3.3, -0.8], "bonds_at_the_saddle": "N–N 1.68 Å", "log10_prefactor": 13.3}, {"step": "N2* → N2(g)", "times": "1/2", "rev-vdW-DF2": [1.41, 1.41, 1.6, 4.1, 5.9], "r²SCAN+rVV10": [1.54, 1.54, 0.1, 2.9, 4.9], "optB88-vdW": [1.26, 1.26, 3.2, 5.4, 7.0], "RPBE": [0.43, 0.43, 12.0, 12.7, 13.1], "log10_prefactor": 16.5}, {"step": "Mo* → Mo(s)", "reaction_energy_eV": {"rev-vdW-DF2": -0.21, "r²SCAN+rVV10": -0.24, "optB88-vdW": -0.19, "RPBE": -0.17}}]}, {"dose": "O3", "sum": "7/2 O3(g) + 2 C2* → 4 CO2(g) + 5/2 O*", "steps": [{"step": "O3(g) → 3 O*", "times": "7/2", "note": "No minimum was found for O3*, whose pieces stand for it.", "rev-vdW-DF2": [-12.58, 0.0, 5.1, 5.0, 5.0], "r²SCAN+rVV10": [-13.39, 0.0, 5.1, 5.0, 5.0], "optB88-vdW": [-12.69, 0.0, 5.1, 5.0, 5.0], "RPBE": [-11.01, 0.0, 5.1, 5.0, 5.0]}, {"step": "C2* + O* → CCO*", "times": "2", "rev-vdW-DF2": [1.1, 1.76, -5.7, -2.5, -0.2], "r²SCAN+rVV10": [1.18, 1.82, -6.4, -3.0, -0.7], "optB88-vdW": [1.12, 1.76, -5.7, -2.5, -0.2], "RPBE": [0.87, 1.62, -4.3, -1.2, 0.9], "bonds_at_the_saddle": "C–O 1.70 Å", "log10_prefactor": 13.0}, {"step": "CCO* → CO* + C*", "times": "2", "rev-vdW-DF2": [0.58, 0.72, 5.8, 7.1, 8.0], "r²SCAN+rVV10": [0.63, 0.75, 5.5, 6.9, 7.8], "optB88-vdW": [0.54, 0.69, 6.2, 7.4, 8.3], "RPBE": [0.52, 0.65, 6.6, 7.7, 8.6], "bonds_at_the_saddle": "C–C 2.15 Å", "log10_prefactor": 13.5}, {"step": "C* + O* → CO*", "times": "2", "rev-vdW-DF2": [0.9, 1.55, -2.9, -0.1, 1.9], "r²SCAN+rVV10": [0.99, 1.65, -4.0, -1.0, 1.2], "optB88-vdW": [0.9, 1.55, -3.0, -0.1, 1.9], "RPBE": [0.62, 1.44, -1.8, 0.8, 2.7], "bonds_at_the_saddle": "C–O 1.76 Å", "log10_prefactor": 13.5}, {"step": "CO* + O* → CO2*", "times": "4", "rev-vdW-DF2": [0.59, 1.16, 0.4, 2.6, 4.1], "r²SCAN+rVV10": [0.58, 1.12, 0.9, 2.9, 4.4], "optB88-vdW": [0.52, 1.18, 0.2, 2.4, 4.0], "RPBE": [0.25, 1.17, 0.3, 2.5, 4.0], "bonds_at_the_saddle": "O–C 1.57 Å", "log10_prefactor": 12.8}, {"step": "CO2* → CO2(g)", "times": "4", "rev-vdW-DF2": [2.0, 2.0, -4.9, -1.3, 1.3], "r²SCAN+rVV10": [2.23, 2.23, -7.4, -3.3, -0.4], "optB88-vdW": [2.03, 2.03, -5.2, -1.5, 1.1], "RPBE": [1.29, 1.29, 2.6, 5.0, 6.6], "log10_prefactor": 16.4}]}, {"dose": "H2", "sum": "5/2 H2(g) + 5/2 O* → 5/2 H2O(g)", "steps": [{"step": "H2(g) → H2*", "times": "5/2", "rev-vdW-DF2": [-0.22, 0.0, 5.8, 5.7, 5.7], "r²SCAN+rVV10": [-0.3, 0.0, 5.8, 5.7, 5.7], "optB88-vdW": [-0.19, 0.0, 5.8, 5.7, 5.6], "RPBE": [-0.03, 0.0, 4.2, 4.3, 4.4]}, {"step": "H2* → 2 H*", "times": "5/2", "rev-vdW-DF2": [-0.9, 0.1, 12.6, 12.6, 12.7], "r²SCAN+rVV10": [-1.05, 0.07, 12.9, 12.9, 12.9], "optB88-vdW": [-0.91, 0.12, 12.4, 12.5, 12.5], "RPBE": [-0.9, 0.1, 12.6, 12.6, 12.7], "bonds_at_the_saddle": "H–H 1.21 Å", "log10_prefactor": 13.5}, {"step": "H2O* → H2O(g)", "times": "5/2", "rev-vdW-DF2": [0.77, 0.77, 7.4, 8.6, 9.5], "r²SCAN+rVV10": [0.89, 0.89, 6.1, 7.6, 8.6], "optB88-vdW": [0.77, 0.77, 7.4, 8.7, 9.5], "RPBE": [0.41, 0.41, 11.2, 11.8, 12.2], "log10_prefactor": 15.4}, {"step": "2 OH* → H2O* + O*", "times": "5/2", "rev-vdW-DF2": [0.44, 0.44, 8.8, 9.7, 10.4], "r²SCAN+rVV10": [0.56, 0.56, 7.6, 8.7, 9.5], "optB88-vdW": [0.51, 0.51, 8.1, 9.1, 9.9], "RPBE": [0.54, 0.54, 7.8, 8.9, 9.7], "bonds_at_the_saddle": "O–H 1.13 Å, H–O 1.32 Å", "log10_prefactor": 13.6}, {"step": "NH* + O* → OH* + N*", "times": "5", "rev-vdW-DF2": [0.25, 0.59, 7.8, 8.8, 9.4], "r²SCAN+rVV10": [0.23, 0.61, 7.6, 8.5, 9.2], "optB88-vdW": [0.23, 0.6, 7.7, 8.6, 9.3], "RPBE": [0.0, 0.45, 9.4, 10.0, 10.4], "bonds_at_the_saddle": "N–H 1.28 Å, H–O 1.29 Å", "log10_prefactor": 13.9}, {"step": "H* + N* → NH*", "times": "5", "rev-vdW-DF2": [0.36, 1.14, 1.4, 3.5, 4.9], "r²SCAN+rVV10": [0.41, 1.21, 0.6, 2.8, 4.4], "optB88-vdW": [0.37, 1.21, 0.7, 2.8, 4.4], "RPBE": [0.4, 1.16, 1.2, 3.3, 4.8], "bonds_at_the_saddle": "N–H 1.36 Å", "log10_prefactor": 13.5}]}]}, "competing_reactions": {"fastest_steps_of_each_reactant_and_ligand": {"MoCp(CO)2(NO)*": [{"step": "MoCp(CO)2(NO)* → MoCp(CO)2* + NO*", "rev-vdW-DF2": [-0.22, 0.07, 12.1, 12.3, 12.3], "r²SCAN+rVV10": [-0.18, 0.16, 11.2, 11.5, 11.7], "optB88-vdW": [-0.05, 0.06, 12.3, 12.4, 12.4], "RPBE": [-0.01, 0.0, 13.0, 13.0, 13.0], "bonds_at_the_saddle": "Mo–N 2.66 Å", "log10_prefactor": 12.9}, {"step": "MoCp(CO)2(NO)* → MoCp(CO)(NO)* + CO*", "values": "as above"}, {"step": "MoCp(CO)2(NO)* → Mo(CO)2(NO)* + (Cp)*", "rev-vdW-DF2": [-0.18, 0.75, 6.4, 7.7, 8.6], "r²SCAN+rVV10": [-0.22, 0.84, 5.5, 6.9, 8.0], "optB88-vdW": [-0.19, 0.71, 6.8, 8.0, 8.9], "RPBE": [-0.38, 0.65, 7.5, 8.6, 9.4], "bonds_at_the_saddle": "Mo–C 3.21 Å", "log10_prefactor": 14.3}, {"step": "MoCp(CO)2(NO)* → MoCp(CO)2(NO)(g)", "rev-vdW-DF2": [5.49, 5.49, -38.6, -28.3, -21.1], "r²SCAN+rVV10": [6.23, 6.23, -46.5, -34.8, -26.7], "optB88-vdW": [5.32, 5.32, -36.8, -26.8, -19.8], "RPBE": [2.65, 2.65, -8.4, -3.4, 0.1], "log10_prefactor": 19.9}], "H2*": [{"step": "H2* → H2(g)", "values": "as above"}, {"step": "H2* → 2 H*", "values": "as above"}], "(Cp)*": [{"step": "(Cp)* → cyclo[CCHCHCHCH]* + H*", "rev-vdW-DF2": [-0.03, 0.94, 4.0, 5.5, 6.6], "r²SCAN+rVV10": [-0.14, 0.99, 3.5, 5.1, 6.2], "optB88-vdW": [0.03, 1.03, 3.1, 4.8, 5.9], "RPBE": [0.1, 1.05, 2.9, 4.6, 5.8], "bonds_at_the_saddle": "C–H 1.58 Å", "log10_prefactor": 13.8}, {"step": "(Cp)* + O* → cyclo[CCHCHCHCH]* + OH*", "rev-vdW-DF2": [0.58, 1.31, 0.0, 2.2, 3.8], "r²SCAN+rVV10": [0.5, 1.4, -0.9, 1.4, 3.1], "optB88-vdW": [0.63, 1.34, -0.4, 1.9, 3.5], "RPBE": [0.5, 1.12, 2.0, 3.9, 5.2], "bonds_at_the_saddle": "C–H 1.41 Å, H–O 1.23 Å", "log10_prefactor": 13.7}], "CO*": [{"step": "CO* → C* + O*", "rev-vdW-DF2": [-0.9, 0.64, 6.4, 7.5, 8.3], "r²SCAN+rVV10": [-0.99, 0.66, 6.3, 7.4, 8.2], "optB88-vdW": [-0.9, 0.64, 6.4, 7.5, 8.3], "RPBE": [-0.62, 0.81, 4.6, 6.0, 7.0], "bonds_at_the_saddle": "C–O 1.76 Å", "log10_prefactor": 13.2}, {"step": "CO* → CO(g)", "values": "as above"}], "NO*": [{"step": "NO* → N* + O*", "values": "as above"}, {"step": "NO* → NO(g)", "rev-vdW-DF2": [3.55, 3.55, -20.4, -13.9, -9.4], "r²SCAN+rVV10": [3.61, 3.61, -21.1, -14.5, -9.9], "optB88-vdW": [3.48, 3.48, -19.7, -13.3, -8.9], "RPBE": [2.7, 2.7, -11.4, -6.4, -3.0], "log10_prefactor": 17.3}]}, "the_precursor_alone": {"about": "One dose and purge of the precursor on the clean face at 400 °C, in rev-vdW-DF2's simulation.", "gases_given_off_less_taken_up_per_nm2": {"CO(g)": 5.7, "H2(g)": 5.6, "MoCp(CO)2(NO)(g)": -2.4, "N2(g)": 0.95, "HCN(g)": 0.46, "CpH(g)": 0.023}, "left_on_each_nm2": {"C2*": 5.2, "O*": 1.4, "Mo*": 0.97}, "one_of_its_routes": "MoCp(CO)2(NO)(g) → Mo(s) + 3 CO(g) + 5/2 H2(g) + 1/2 N2(g) + 2 C2*", "steps": [{"step": "MoCp(CO)2(NO)(g) → MoCp(CO)2(NO)*", "values": "as above"}, {"step": "MoCp(CO)2(NO)* → MoCp(CO)(NO)* + CO*", "values": "as above"}, {"step": "MoCp(CO)(NO)* → MoCp(NO)* + CO*", "values": "as above"}, {"step": "MoCp(NO)* → Mo(Cp)* + NO*", "values": "as above"}, {"step": "Mo(Cp)* → Mo(cyclo[CCHCHCHCH])* + H*", "values": "as above"}, {"step": "Mo(cyclo[CCHCHCHCH])* → Mo* + cyclo[CCHCHCHCH]*", "values": "as above"}, {"step": "cyclo[CCHCHCHCH]* → cyclo[CCCHCHCH]* + H*", "values": "as above"}, {"step": "cyclo[CCCHCHCH]* → CHCHCHCC*", "values": "as above"}, {"step": "CHCHCHCC* → CCHCHCC* + H*", "values": "as above"}, {"step": "CCHCHCC* → CHCC* + CHC*", "values": "as above"}, {"step": "CHCC* → CCC* + H*", "rev-vdW-DF2": [0.58, 1.24, 0.6, 2.7, 4.2], "r²SCAN+rVV10": [0.55, 1.25, 0.6, 2.7, 4.2], "optB88-vdW": [0.56, 1.3, -0.1, 2.2, 3.7], "RPBE": [0.61, 1.38, -0.8, 1.5, 3.2], "bonds_at_the_saddle": "C–H 1.56 Å", "log10_prefactor": 13.6}, {"step": "CCC* → C2* + C*", "rev-vdW-DF2": [-1.1, 0.71, 5.5, 6.8, 7.7], "r²SCAN+rVV10": [-1.14, 0.76, 5.0, 6.4, 7.4], "optB88-vdW": [-1.02, 0.68, 5.9, 7.1, 8.0], "RPBE": [-1.04, 0.64, 6.3, 7.4, 8.2], "bonds_at_the_saddle": "C–C 1.97 Å", "log10_prefactor": 13.1}, {"step": "CHC* → C2* + H*", "values": "as above"}, {"step": "NO* → N* + O*", "values": "as above"}, {"step": "C* + O* → CO*", "values": "as above"}, {"step": "CO* → CO(g)", "times": "3", "values": "as above"}, {"step": "2 H* → H2*", "times": "5/2", "values": "as above"}, {"step": "H2* → H2(g)", "times": "5/2", "values": "as above"}, {"step": "2 N* → N2*", "times": "1/2", "values": "as above"}, {"step": "N2* → N2(g)", "times": "1/2", "values": "as above"}, {"step": "Mo* → Mo(s)", "values": "as above"}]}, "by_thermodynamics": {"about": "Each reactant's most favourable overall reaction by itself or with the film, whatever its rate, among the calculated solids and this network's gases, by rev-vdW-DF2's free energy at 300 °C.", "MoCp(CO)2(NO)": {"reaction": "33/2 Mo(s) + MoCp(CO)2(NO)(g) → 7 Mo2C(s) + Mo2N(s) + 3/2 MoO2(s) + 5/2 H2(g)", "electronic energy, and free energy at 200, 300 and 400 °C with each gas at 1 bar, in eV": {"rev-vdW-DF2": [-10.91, -11.78, -11.79, -11.84], "r²SCAN+rVV10": [-10.81, -11.68, -11.7, -11.74], "optB88-vdW": [-10.86, -11.73, -11.75, -11.79], "RPBE": [-6.62, -7.49, -7.5, -7.54]}, "agreement": "The functionals agree on the sign at 300 °C, where they differ by up to 4.29 eV, or 40% of its mean size."}, "O3": {"reaction": "3/2 Mo(s) + O3(g) → 3/2 MoO2(s)", "electronic energy, and free energy at 200, 300 and 400 °C with each gas at 1 bar, in eV": {"rev-vdW-DF2": [-10.72, -9.65, -9.43, -9.23], "r²SCAN+rVV10": [-11.53, -10.45, -10.24, -10.03], "optB88-vdW": [-11.21, -10.13, -9.92, -9.71], "RPBE": [-9.26, -8.18, -7.97, -7.76]}, "agreement": "The functionals agree on the sign at 300 °C, where they differ by up to 2.27 eV, or 24% of its mean size."}, "H2": "none"}, "decomposition_in_the_gas": {"method": "Single points in Gaussian bases in our DFT code, on PBE0-D3(BJ) structures, for the single steps that a search with the learned potential OrbMol-v2 found likeliest. Saddles have transition-state theory's rates, and bonds that break without one a ceiling, from rejoining at every collision. The rates are for 10 Pa of the vapour in 100 Pa of N2, and are forward ones alone, so less is lost where the products rejoin. Surfaces, chains and routes of several steps aren't counted, and can be far faster. Against 5 measured rates of silanes' and aluminium alkyls' eliminations at high pressure, the rates were off by a mean factor of 18.1 in ωB97M-V, 19.8 in PBE0-D3(BJ) and 86.0 in r²SCAN-D4. As free-energy barriers, in ωB97M-V, 8 differences between them of over 0.2 eV (0.68 on average) were 29% off, and 100% had the right sign. So ωB97M-V missed our pass mark (tenfold, with differences under 50% off and 85% right in sign). No transition metal's rate was checked, nor the slowing at low pressure. These rates aren't in the simulation.", "MoCp(CO)2(NO)": {"fastest_at_400_°C": "MoCp(CO)2(NO) → MoCp(CO)(NO) + CO", "log10 of a ceiling on the calculated channels' forward rate per second at 200, 300 and 400 °C": {"ωB97M-V": [-3.8, 0.0, 2.7], "PBE0-D3(BJ)": [-7.1, -2.7, 0.4], "r²SCAN-D4": [-8.1, -3.5, -0.3], "ωB97M(2)": [-5.1, -1.0, 1.8], "CCSD(T)": [-4.5, -0.5, 2.2]}}, "O3": {"fastest_at_400_°C": "O3 → O2 + O", "log10 of a ceiling on the calculated channels' forward rate per second at 200, 300 and 400 °C": {"ωB97M-V": [0.5, 1.8, 2.7], "PBE0-D3(BJ)": [0.5, 1.8, 2.7], "r²SCAN-D4": [-1.4, 0.2, 1.4], "ωB97M(2)": [0.3, 1.6, 2.5], "CCSD(T)": [-1.6, 0.1, 1.3]}}, "H2": {"fastest_at_400_°C": "H2 → 2 H", "log10 of a ceiling on the calculated channels' forward rate per second at 200, 300 and 400 °C": {"ωB97M-V": [-39.8, -31.6, -25.8], "PBE0-D3(BJ)": [-38.0, -30.1, -24.5], "r²SCAN-D4": [-39.4, -31.3, -25.6], "ωB97M(2)": [-39.8, -31.6, -25.8], "CCSD(T)": [-40.2, -31.9, -26.1]}}}}, "simulated_growth": {"about": "Simulated every 25 °C. Growth is the metal's atoms a nm² in the last cycle, and counts from 0.15. It's unlimited, as in chemical vapour deposition, if it's over 30 or if a dose of the precursor by itself still deposits over a quarter as much after 200 to 1,900 s of it, on the shared steps, which lack any traps or routes that this cycle's add. That deposit may then still be changing, by tenfold or more. What one reactant deposits otherwise is named at about that share, and etching is a net loss of the metal. Such rates assume an endless supply of gas. Self-limited growth needn't be saturated, since the cycle may clear the residues that stop a reactant by itself. A window is where growth is self-limited, the metal's share of the deposit is within 9 at.% of the film's, the precursor doesn't go on depositing with its residues, and no foreign solid is named. One is named only if it's favoured at the end of every dose (in unlimited growth, of the precursor's), among the elements and the incomplete set of compounds, nearly all binary, that were calculated. The face also has to hold over one atom a nm² of each of its foreign elements, even if only in whole ligands, so a solid may be favoured within a window too. Of several, the one that gains most for each of its atoms is named, though another may be more stable. Where the cycles swing, and no solid passes that test in all of them, one that passes it in over half of them is named. All four functionals put every checked deposition from a halide, a carbonyl or RuO4 too far uphill, by about half of its enthalpy's mean size, so a lack of growth, or etching, may be false even where they agree.", "doubt": "As the precursor lands, a ligand already lets go of much of its hold on the metal, so its binding includes that, and its first barriers aren't those of the whole molecule. Whether a search finds such a form is partly chance, and can make similar precursors' binding differ by over 2 eV. The precursor's carbon has no sink in the model's main runs, so any that stays shuts the face, and limits the growth by assumption. A lack of deposition by the precursor alone, or a window's upper end, is therefore no sign that it's stable. In the other limit, if its carbon can also become graphite with no barrier, which may be too easy, the precursor alone first goes on depositing at 300 °C in rev-vdW-DF2. Only bare C atoms and chains become graphite, so any other fragments can jam the face, and delay that by over 100 K. MoO3 leaves as fast as its vapour pressure in the model allows at 625 to 650 °C in rev-vdW-DF2; 300 to 375 °C in RPBE. That rate is an upper bound, and the pressure can be several powers of ten off, so any etching, onset or end of growth there is unsure. At 325 °C in RPBE the cycles don't settle, but swing, and their mean is given. Such swings need the model's uniform layer, and may not be real. Up to 400 °C the film is etched as MoO3 in only some functionals (375 °C in RPBE), so that may be their error. At 375 °C that gas's vapour pressure is about 1e-15 Pa in rev-vdW-DF2, 1e-18 Pa in r²SCAN+rVV10, 1e-16 Pa in optB88-vdW and 1e-4 Pa in RPBE. Near or below the simulated amounts of O*, DFT's layers rebuild the face or react, so their saturation is unsure, and a real face may go on reacting. Whether rev-vdW-DF2 has a window rests on which adsorbates are assumed to crowd each other.", "rev-vdW-DF2": {"outcomes": {"50 to 250 °C": "no growth of Mo, with solid MoO2 favoured", "275 to 300 °C": "self-limited growth, with solid MoO2 favoured", "325 to 650 °C": "self-limited growth"}, "°C": [100, 150, 200, 250, 300, 350, 400], "Mo in a cycle": [0, 0, 0, 0, 4.7, 3.0, 3.2], "Mo from the precursor alone, with no sink for its carbon": [0, 0, 0.0085, 0.009, 0, 0, 0], "Mo from the precursor alone, if its residues can form solids, and its carbon graphite, with no barrier": [0, 0, 0.024, 0, 0.17, 1.3, 2.0], "C left in broken ligands by its first dose": [1.1, 5.2, 7.1, 7.9, 8.4, 10, 10], "at_250_°C_where_the_cycles_give_no_growth": {"left_on_each_nm2": {"O*": 18, "MoO(Cp)*": 2.6, "MoO3*": 1.8, "Mo*": 0.35}, "most_limiting_step": "The face is still slowly filling with C and O, of which the doses remove less than they bring."}}, "r²SCAN+rVV10": {"outcomes": {"50 to 275 °C": "no growth of Mo, with solid MoO2 favoured", "300 to 325 °C": "self-limited growth, with solid MoO2 favoured", "350 to 650 °C": "self-limited growth"}, "°C": [100, 150, 200, 250, 300, 350, 400], "Mo in a cycle": [0, 0, 0, 0, 3.7, 3.1, 3.0], "Mo from the precursor alone, with no sink for its carbon": [0.013, 0, 0, 0, 0, 0, 0], "Mo from the precursor alone, if its residues can form solids, and its carbon graphite, with no barrier": [0.013, 0, 0.025, 0.01, 0.014, 7.9, 46], "C left in broken ligands by its first dose": [0.3, 3.6, 5.0, 8.2, 7.8, 8.5, 9.7], "at_275_°C_where_the_cycles_give_no_growth": {"left_on_each_nm2": {"O*": 17, "MoO(Cp)*": 2.6, "MoO3*": 1.5, "MoO2*": 0.97}, "most_limiting_step": "The face is still slowly filling with C and O, of which the doses remove less than they bring."}}, "optB88-vdW": {"outcomes": {"50 to 250 °C": "no growth of Mo, with solid MoO2 favoured", "275 to 325 °C": "self-limited growth, with solid MoO2 favoured", "350 to 650 °C": "self-limited growth"}, "°C": [100, 150, 200, 250, 300, 350, 400], "Mo in a cycle": [0, 0, 0, 0, 5.5, 6.2, 4.8], "Mo from the precursor alone, with no sink for its carbon": [0.012, 0, 0.013, 0, 0, 0, 0], "Mo from the precursor alone, if its residues can form solids, and its carbon graphite, with no barrier": [0.013, 0, 0.04, 0.35, 5.1, 37, 180], "C left in broken ligands by its first dose": [0.48, 5.0, 6.2, 7.7, 8.3, 9.1, 9.1], "at_250_°C_where_the_cycles_give_no_growth": {"left_on_each_nm2": {"O*": 18, "MoO(Cp)*": 2.6, "MoO3*": 1.8, "Mo*": 0.47}, "most_limiting_step": "The face is still slowly filling with C and O, of which the doses remove less than they bring."}}, "RPBE": {"outcomes": {"50 to 300 °C": "no growth of Mo, with solid Mo4O11 favoured", "325 to 350 °C": "self-limited growth", "375 °C": "etching", "400 °C": "self-limited growth", "425 to 650 °C": "etching"}, "°C": [100, 150, 200, 250, 300, 350, 400], "Mo in a cycle": [0, 0, 0, 0, -0.1, 0.58, 0.4], "Mo from the precursor alone, with no sink for its carbon": [0.0064, 0, 0, 0, 0, 0, 0.023], "Mo from the precursor alone, if its residues can form solids, and its carbon graphite, with no barrier": [0.0074, 0.015, 0.01, 0, 0, 0, 0.23], "where_the_layer_swings_from_cycle_to_cycle_so_that_the_last_ones'_mean_is_given": "325 °C", "C left in broken ligands by its first dose": [0.04, 2.2, 8.6, 7.8, 7.8, 8.2, 8.5], "at_300_°C_where_the_cycles_give_no_growth": {"left_on_each_nm2": {"O*": 11, "MoO3*": 3.5, "MoO(Cp)*": 2.6, "Mo*": 1.1}}}, "rev-vdW-DF2, if every adsorbate crowds every other": {"50 °C": "no growth of Mo, with solid MoO2 favoured", "75 to 425 °C": "no growth of Mo, with solid C favoured", "450 °C": "no growth of Mo, with solid MoO2 favoured", "475 to 600 °C": "self-limited growth, with solid Mo2C favoured", "625 to 650 °C": "self-limited growth"}}, "one_simulated_cycle": {"about": "Cycle 4 of rev-vdW-DF2's simulation at 375 °C, on each nm². Only the largest amounts are given.", "doses": [{"dose": "MoCp(CO)2(NO)", "gases_given_off_less_taken_up": {"CO(g)": 8.7, "H2(g)": 7.5, "MoCp(CO)2(NO)(g)": -3.1, "N2(g)": 1.2, "CO2(g)": 1.0, "HCN(g)": 0.66, "CpH(g)": 0.024}, "left_after_its_purge": {"C2*": 5.8, "MoO2*": 2.9, "O*": 1.4, "MoO3*": 1.0, "Mo*": 0.84}}, {"dose": "O3", "gases_given_off_less_taken_up": {"O2(g)": 22000000, "O3(g)": -15000000, "CO2(g)": 12}, "left_after_its_purge": {"O*": 13, "MoO3*": 3.0, "MoO2*": 0.93, "Mo*": 0.84}}, {"dose": "H2", "gases_given_off_less_taken_up": {"H2(g)": -12, "H2O(g)": 12}, "left_after_its_purge": {"MoO2*": 3.2, "O*": 1.5, "MoO3*": 1.2, "Mo*": 0.84}}]}, "simulated_window_up_to_400_°C": {"rev-vdW-DF2": "325 to 400 °C", "r²SCAN+rVV10": "350 to 400 °C", "optB88-vdW": "350 to 400 °C", "RPBE": "325 to 350 and 400 °C", "agreement": "All have one, and share 350 and 400 °C.", "rev-vdW-DF2, if every adsorbate crowds every other": "none", "what the precursor's own deposition leaves of each window if its carbon can also become graphite with no barrier": {"rev-vdW-DF2": "none", "r²SCAN+rVV10": "none", "optB88-vdW": "none", "RPBE": "325 to 350 °C"}, "caveat": "Within rev-vdW-DF2's window, a long dose of the precursor by itself favours solid MoC. It might go on decomposing on that solid, which the model can't show, so a real window may end far lower.", "solids_within_a_cycle": "At 375 °C rev-vdW-DF2 favours solid C after MoCp(CO)2(NO), by 0.74 eV an atom; and MoO2 after O3, by 1.54 eV an atom. The model keeps such atoms on top, for another dose to remove, so a real film may be less pure, or that solid.", "self-limited growth, without the window's other conditions": {"rev-vdW-DF2": "275 to 400 °C", "r²SCAN+rVV10": "300 to 400 °C", "optB88-vdW": "275 to 400 °C", "RPBE": "325 to 350 and 400 °C"}}}